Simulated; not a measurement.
{"formula": "V(PO4)F", "space_group": "C2/c", "property": "surface energy and band edges", "of": {"face": "(1 1 1)", "terminations": ["O (out of OF), with PO at 1.55 Å beneath it as cut", "OF, with F (out of OF) at 0.56 Å and PO at 1.54 Å beneath it as cut"]}, "method": {"name": "r²SCAN+U (U = 1 eV on V) on a slab, with HSE06 for the band edges that are marked so", "program": "dft", "known_error": "Magnets with a gap are untested, and on ten faces of other crystals ionisation energies were on average 0.8 eV too low in r²SCAN and 0.4 eV off in HSE06, and up to 1.7 and 1.1 too low. No slab in those tests had a U."}, "notes": ["The slab was started in the crystal's magnetic order, and no other was tried at the face.", "The band edges are the crystal's own, and leave out the face's states in the gap, which either side may hold.", "The moments are sizes, for each element's outermost atoms, however deep those lie. Each is within a sphere whose radius is about 0.4 of its atom's shortest bond, so a change in that bond at the face changes the value by that alone.", "The cut isn't flat, but goes round some atoms.", "The cut breaks 4.0 V–F (1.94 Å) and 4.0 V–O (1.92 Å) bonds per nm², for the two new faces together.", "The slab's two sides differ, so its energy and stress are their means, and any pair of numbers is in the order of the terminations.", "The slab is bare and stoichiometric. A learned potential (PET-OMat) chose its cut and starting positions, from which r²SCAN+U relaxed it, with its middle held. A reconstruction may have been missed.", "The remaining notes are on the crystal's structure and ground state.", "r²SCAN+U can choose the wrong magnetic order, or give one to a crystal that really has none.", "A U can give moments to a compound with one d electron that really has none, as it does the metal SrVO₃, and VO₂, whose ions really pair."], "caution": "Some of these results are doubtful; see the notes after them.", "structure": {"cell": {"a": 7.175, "b": 7.159, "c": 7.151, "beta": 118.05}, "sites": [["V", "4c", 0.25, 0.25, 0], ["P", "4e", 0, 0.1225, 0.25], ["O", "8f", 0.1044, 0.2525, 0.1537], ["O", "8f", 0.1705, 0.0069, 0.426], ["F", "4e", 0, 0.6663, 0.25]], "relaxed_in": "r²SCAN+U (U = 1 eV on V)", "starting_structure": "a calculated one from the Materials Project", "slab": {"atoms": 84, "thickness_A": 19.7, "surface_cell": {"a": 5.07, "b": 10.05, "gamma": 103.8}}}, "values": {"mean_surface_energy_J_per_m2": 0.79, "ionisation_energy_eV": [7.42, 8.9], "electron_affinity_eV": [6.16, 7.64], "ionisation_energy_hse06_eV": [8.68, 10.2], "electron_affinity_hse06_eV": [5.83, 7.35], "filled_surface_states_above_valence_top_eV": 0.73, "mean_tensile_surface_stress_averaged_over_directions_N_per_m": 1.2, "outer_atoms_move_out_from_slab_middle_A": [{"O": -0.48}, {"F": -0.09, "O": 0.15}], "moment_within_spheres_of_topmost_atoms_μB": [{"V": {"least": 0.85, "greatest": 1.44}}, {"V": {"least": 0, "greatest": 0.75}}], "their_moment_within_spheres_in_the_crystal_μB": [{"V": 0.82}, {"V": 0.82}]}, "ground_state": {"method": "r²SCAN+U", "program": "dft", "energy_above_hull_meV_per_atom": 0, "magnetic_order": "ferromagnetic", "kind_of_order_is_decided_in_this_method": false}, "notes_on_the_results": {"notes": ["Relaxing moves O atoms by up to 1.6 Å, so the values are of a face that has rearranged, and may no longer end as it was cut.", "In HSE06 the crystal and the slab may have their open shells in different states, so its band edges are less sure.", "In the slab's middle, the orbitals that have a U started from the crystal's own filling. Near its faces they went on from a thinner slab's, which had started from that too. The free atoms were slightly shaken. Some or all of the outer V ions ended in another filling than the crystal's. The outer ions' other fillings weren't searched, and one may lie lower.", "The remaining notes are on the crystal's structure and ground state.", "The magnetic order is undecided, since the lowest states are too close to rank with confidence.", "The gap depends on the order: in r²SCAN+U and on the same k-points, another state, with opposed spins and no net moment, has a gap that is 0.11 eV wider."]}, "run_times": {"this_property": ["The learned potential PET-OMat, first guess at the structure, which DFT may not use (14 atoms): 11 s on 4 vCPUs (AMD EPYC).", "The learned potential PET-OMat, screening and relaxations of candidate slabs, 4 runs: from 1.8 min (at most 96 atoms, 1 face) to 12 min (at most 96 atoms, 14 faces) on 16 vCPUs (AMD EPYC), summing to 23 min.", "r²SCAN+U relaxation in a fixed cell, 11 runs (spin-polarised): from 11 s (14 atoms, 64 k-points, 5 steps) to 18 min (140 atoms, 12 k-points, cell with vacuum, 8 steps) on 16 vCPUs, summing to 45 min.", "r²SCAN+U single point, 2 runs (14 atoms, spin-polarised): 24 s (72 k-points) and 26 s (64 k-points) on 4 vCPUs (Intel Xeon).", "r²SCAN+U single point, 14 runs (spin-polarised): from 8 s (14 atoms, 192 k-points) to 6.7 min (140 atoms, 12 k-points, cell with vacuum) on 16 vCPUs, summing to 23 min.", "r²SCAN+U single point with band energies, 3 runs (spin-polarised, cell with vacuum): from 2.2 min (84 atoms, 18 k-points, bands at 22 k-points) to 9.3 min (140 atoms, 12 k-points, bands at 17 k-points) on 16 vCPUs, summing to 18 min.", "r²SCAN+U single point with band energies (14 atoms, 45 k-points, bands at 1 k-point, spin-polarised): 14 s on 4 vCPUs (Intel Xeon).", "HSE06 single point with band energies (14 atoms, 45 k-points, bands at 4 k-points, spin-polarised): 20 s on 16 vCPUs (AMD EPYC).", "HSE06 single point, 2 runs (spin-polarised, cell with vacuum): 70 min (42 atoms, 12 k-points) and 79 min (56 atoms, 8 k-points) on 16 vCPUs.", "HSE06 single point (84 atoms, 6 k-points, spin-polarised, cell with vacuum): 3.6 h on 32 vCPUs (Intel Xeon).", "Together these used 184 vCPU-hours.", "These runs were for 3 cuts of its faces together."]}}